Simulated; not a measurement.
{"formula": "(NH4)2NbOF5", "space_group": "C2/c", "property": "Bader charges", "method": {"name": "r²SCAN+rVV10, with Bader's analysis of the density", "program": "our DFT code", "known_error": "In our tests on over 100 crystals, our DFT code's and VASP's mean charges of an element differed by 0.01 e in the median, and by about 0.3 e at most, in perchlorates, where our DFT code's match a calculation with all the electrons."}, "notes": ["Sites are numbered by element in the order of the structure's list, and are given only where an element's atoms differ by 0.05 e or more.", "A Bader charge is not an oxidation state: in a salt it's usually smaller, and in an alloy it also counts how the atoms share the space.", "Our own script averages the atoms' charges, and gives any maximum of the density on a bond between two like atoms of a non-metal or metalloid to those atoms.", "The remaining notes are on the crystal's structure and ground state.", "In a wide-gap oxide of Ti, V, Nb, Ta, Mo or W, the gap in r²SCAN+rVV10 is typically 0 to 15% below the measured edge of absorption, by our tests."], "structure": {"cell": {"a": 20.15, "b": 5.881, "c": 14.172, "beta": 134.87}, "sites": [["N", "8f", 0.1202, 0.2452, 0.4377], ["N", "8f", 0.1391, 0.2527, 0.1087], ["H", "8f", 0.0594, 0.1533, 0.3833], ["H", "8f", 0.0899, 0.3382, 0.0983], ["H", "8f", 0.1067, 0.4119, 0.406], ["H", "8f", 0.1261, 0.2713, 0.0243], ["H", "8f", 0.1518, 0.2428, 0.5349], ["H", "8f", 0.1377, 0.082, 0.1237], ["H", "8f", 0.1639, 0.1717, 0.4332], ["H", "8f", 0.2048, 0.3112, 0.1909], ["Nb", "8f", 0.1237, 0.2513, 0.7733], ["O", "8f", 0.105, 0.2861, 0.8759], ["F", "8f", 0.0316, 0.0146, 0.6526], ["F", "8f", 0.0358, 0.4773, 0.6369], ["F", "8f", 0.1615, 0.2086, 0.6657], ["F", "8f", 0.213, 0.0018, 0.8742], ["F", "8f", 0.2207, 0.4785, 0.8598]], "relaxed_in": "r²SCAN+rVV10", "starting_structure": "a calculated one from the Materials Cloud three-dimensional crystals database, as copied in the data set Massive Atomic Diversity"}, "values": {"mean_charges_e": {"N": -1.17, "H": 0.51, "Nb": 2.99, "O": -1.04, "F": -0.74}, "charges_of_unlike_sites_e": {"F1": -0.73, "F2": -0.73, "F3": -0.8, "F4": -0.72, "F5": -0.71}, "mean_basin_volumes_Å3": {"N": 14.6, "H": 2.4, "Nb": 8.9, "O": 15.4, "F": 15.2}}, "ground_state": {"method": "r²SCAN+rVV10", "program": "our DFT code", "energy_above_hull_meV_per_atom": 0, "magnetic_order": "none"}, "run_times": {"this_property": ["Our DFT code, r²SCAN+rVV10 single point with Bader charges (68 atoms, 81 k-points): 38 s on 16 vCPUs (Intel Xeon)."]}}